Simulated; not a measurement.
{"formula": "Mg2IrSi2", "space_group": "P4/mbm", "property": "phonon-limited electrical resistivity", "method": {"name": "An attempt at harmonic phonons and their coupling to the electrons by linear response in r²SCAN, without spin–orbit coupling", "program": "dft", "known_error": "In our tests, several metals that have been made had an imaginary phonon in PBEsol, and of the 48 that didn't, three had one in r²SCAN."}, "values": {"resistivity_300K_microohm_cm": null}, "structure": {"cell": {"a": 6.217, "c": 4.158}, "sites": [["Mg", "4g", 0.1778, 0.6778, 0], ["Ir", "2b", 0, 0, 0.5], ["Si", "4h", 0.3667, 0.8667, 0.5]], "relaxed_in": "r²SCAN", "starting_structure": "a calculated one from the Open Quantum Materials Database"}, "ground_state": {"method": "r²SCAN", "program": "dft", "energy_above_hull_meV_per_atom": 9, "magnetic_order": "none"}, "notes_on_the_results": {"notes": ["No value is given. Its phonons are real at the calculated wavevectors but come out imaginary between them, as they do in a crystal that is nearly unstable, or on a mesh that is too coarse. One such is 0.5i meV, which may be a real instability or the interpolation's fault. There were 4 runs, in which the phonons' mesh, the k-points and the Fermi surface's mesh stood for supercells of the following widths. At 12, 36 and 97 Å, some phonons came out imaginary between the calculated wavevectors. At 15, 30 and 105 Å, the same happened. At 17, 33 and 100 Å, the same happened. At 19, 37 and 112 Å, the same happened. No larger mesh was tried, by our limits on a calculation's memory and time. Spin–orbit coupling is left out, which may matter with Ir."]}, "run_times": {"this_property": ["r²SCAN single point, 2 runs (10 atoms): 7 s (54 k-points) and 24 s (512 k-points) on 4 vCPUs (Intel Xeon).", "r²SCAN relaxation (10 atoms, 216 k-points, 3 steps): 24 s on 4 vCPUs (Intel Xeon).", "r²SCAN DFPT electron–phonon coupling with its ground state, Boltzmann resistivity and Eliashberg equations, completed despite an imaginary phonon, 4 runs (10 atoms): from 7.5 min (128 k-points, 16-point q-mesh, 5,488-point fine k- and q-mesh) to 31 min (216 k-points, 8-point q-mesh, 4,096-point fine k- and q-mesh) on 60 vCPUs (Intel Xeon), summing to 64 min.", "Together these used 64 vCPU-hours."]}}